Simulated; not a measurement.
{"formula": "C8H4ClF3N4", "space_group": "P2_12_12_1", "property": "Bader charges", "method": {"name": "r²SCAN+rVV10, with Bader's analysis of the density", "program": "our DFT code", "known_error": "In our tests on over 100 crystals, our DFT code's and VASP's mean charges of an element differed by 0.01 e in the median, and by about 0.3 e at most, in perchlorates, where our DFT code's match a calculation with all the electrons."}, "notes": ["Sites are numbered by element in the order of the structure's list, and are given only where an element's atoms differ by 0.05 e or more.", "A Bader charge is not an oxidation state: in a salt it's usually smaller, and in an alloy it also counts how the atoms share the space.", "Our own script averages the atoms' charges, and gives any maximum of the density on a bond between two like atoms of a non-metal or metalloid to those atoms.", "The remaining notes are on the crystal's structure and ground state.", "In a crystal of molecules, the gap in r²SCAN+rVV10 was typically 35 to 45% narrower than by G₀W₀ in our tests."], "structure": {"cell": {"a": 5.567, "b": 7.754, "c": 20.761}, "sites": [["C", "4a", -0.0021, 0.0541, 0.3396], ["C", "4a", 0.0201, 0.5829, 0.7881], ["C", "4a", 0.0204, 0.4166, 0.8161], ["C", "4a", 0.0262, 0.8668, 0.1137], ["C", "4a", 0.0778, 0.2016, 0.3817], ["C", "4a", 0.1726, 0.9154, 0.6433], ["C", "4a", 0.2618, 0.445, 0.457], ["C", "4a", 0.2193, 0.8238, 0.9198], ["H", "4a", 0.1435, 0.6359, 0.7533], ["H", "4a", 0.1294, 0.9476, 0.9194], ["H", "4a", 0.1455, 0.3138, 0.8071], ["H", "4a", 0.2459, 0.819, 0.6118], ["N", "4a", 0.0662, 0.4864, 0.4253], ["N", "4a", 0.1582, 0.179, 0.6904], ["N", "4a", 0.1216, 0.7034, 0.9573], ["N", "4a", 0.2238, 0.9241, 0.1482], ["Cl", "4a", 0.1129, 0.3911, 0.0026], ["F", "4a", 0.0155, 0.089, 0.2764], ["F", "4a", 0.1391, 0.9146, 0.3499], ["F", "4a", 0.2275, 0.5007, 0.1484]], "relaxed_in": "r²SCAN+rVV10", "starting_structure": "a measured one from the Crystallography Open Database"}, "values": {"mean_charges_e": {"C": 0.74, "H": 0.13, "N": -1.04, "Cl": -0.19, "F": -0.68}, "charges_of_unlike_sites_e": {"C1": 1.88, "C2": 0.54, "C3": 0.0, "C4": 1.07, "C5": 0.04, "C6": 0.34, "C7": 1.4, "C8": 0.63, "N1": -1.27, "N2": -0.72, "N3": -1.25, "N4": -0.93}, "mean_basin_volumes_Å3": {"C": 8.3, "H": 6.0, "N": 14.0, "Cl": 29.7, "F": 15.1}}, "ground_state": {"method": "r²SCAN+rVV10", "program": "our DFT code", "energy_above_hull_meV_per_atom": 302, "magnetic_order": "none"}, "run_times": {"this_property": ["Our DFT code, r²SCAN+rVV10 single point with Bader charges (80 atoms, 48 k-points): 2.5 min on 16 vCPUs (Intel Xeon)."]}}